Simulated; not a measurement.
{"series": "Wet etching of Ga(OH)₂(H₂O)–SbH₂, with 3 further water molecules", "what_changes": "the etchant", "about": "These values are gathered from the members' own records, and the series may have further members that aren't given here. A pair of members is compared in the methods that have both. The methods disagree on it if two put it in opposite orders, each by more than any stated margin, and it's otherwise too close to tell if one is within that margin. Signs are counted likewise. A percentage is null where the mean size is within the margin. Agreement between methods doesn't show that they're right.", "quantities": [{"quantity": "the free-energy barrier at 25 °C, in kJ/mol, as the largest rise from the separate reactants, their complex or an intermediate", "methods_and_checks": ["Each cluster is a free molecule, whose name gives the bond that breaks after a dash, or as atoms 1 and 2 of its SMILES, and one step's rate isn't a film's etch rate. The functionals' values are def2-TZVPD single points by PySCF 2.15.1, in SMD water unless another continuum is named, on B3LYP-D4's structures, which a learned potential proposed, and with B3LYP-D4's vibrations. Any CCSD(T) is Psi4 1.11's DLPNO, with MP2's correction to the basis limit and ωB97M-V's solvation. The separate reactants are the cluster alone, and the etchant with its waters, each at 1 mol/L but for water, which is pure. Every method's barrier is along the path whose top is the lowest found by ωB97M-V, though it may start from a minimum beside that path, and every method's highest free energy is on that same path, which needn't be the lowest by the other methods. These calculations missed their check against measurements. ωB97M-V's barriers are 13 kJ/mol (17%) off on average for molecules in water, and order 49 of 53 clearly different pairs rightly, but its differences are about as far off as the measured ones are large. Against films' etch rates it's 27 kJ/mol (30%) off for Si, Ge and their compounds, and 44 (54%) too low for metals' oxides. It orders only 24 of 35 clear pairs of films rightly, and wrongly makes nitride faster than silica in dilute HF, and Ge slower than Si in H₂O₂.", "A metal starts with at most four neighbours here, fewer than it has in many solids, and so may react far more easily than its film. Its levels include its uptake of water, which is taken to be fast, so they aren't like for like with a nonmetal's. It can take up only the case's own few waters, which it shares with any second metal, so it may still have too few.", {"for": ["OH⁻", "H₃O⁺ (hydrolysis)"], "about": "Water's own path also runs in such a bath, so a barrier above water's doesn't mean that this etchant slows the step."}, {"for": ["HCl", "HBr"], "about": "The etchant's parts start together, and the cost of bringing them together from a dilute bath is left out."}, {"for": ["H₂O₂, as an oxidant"], "about": "In our oxidations by peroxides, ωB97M-V is on average 14 kJ/mol (about 12% of the barrier) above CCSD(T) at 100 highest saddles whose O–O is over 1.7 Å, by up to 49, but on average level with it at 292 shorter ones. So a barrier with a long O–O is probably too high, and its choice between two mechanisms with unlike O–O lengths is unreliable."}, {"for": ["H₂O₂, as an oxidant", "Br₂, as an oxidant"], "about": "The products' complex is the lowest oxidised form that was found, which may lie further steps beyond the last saddle."}], "members": [{"member": "water", "note": "Hydrolysis.", "ωB97M-V": 103.8, "PBE0-D3(BJ)": 95.0, "r²SCAN-D4": 93.7, "LC-ωPBE-D3(BJ)": 87.5, "ωB97M-V in C-PCM": 118.7}, {"member": "OH⁻", "note": "Hydrolysis.", "ωB97M-V": 76.0, "PBE0-D3(BJ)": 75.5, "r²SCAN-D4": 75.3, "LC-ωPBE-D3(BJ)": 78.7, "ωB97M-V in C-PCM": 74.9}, {"member": "H₃O⁺ (hydrolysis)", "note": "Hydrolysis.", "ωB97M-V": 97.4, "PBE0-D3(BJ)": 88.0, "r²SCAN-D4": 88.1, "LC-ωPBE-D3(BJ)": 77.5, "ωB97M-V in C-PCM": 115.7}, {"member": "HF", "note": "Binding first.", "ωB97M-V": 106.1, "PBE0-D3(BJ)": 106.8, "r²SCAN-D4": 104.3, "ωB97M-V in C-PCM": 114.1}, {"member": "H₃PO₄", "note": "Binding first. Its record lists a doubt.", "ωB97M-V": 91.4, "PBE0-D3(BJ)": 82.7, "r²SCAN-D4": 78.8, "LC-ωPBE-D3(BJ)": 75.5, "ωB97M-V in C-PCM": 100.0}, {"member": "HCl", "note": "Binding first. Its zero leaves out the coming together of Cl⁻ and H₃O⁺ from a dilute bath, whose free energy is +22 kJ/mol by ωB97M-V at 1 mol/L, from three waters round each.", "ωB97M-V": 101.2, "PBE0-D3(BJ)": 92.9, "r²SCAN-D4": 90.9, "LC-ωPBE-D3(BJ)": 85.4, "ωB97M-V in C-PCM": 114.0}, {"member": "HBr", "note": "Binding first. Its zero leaves out the coming together of Br⁻ and H₃O⁺ from a dilute bath, whose free energy is +25 kJ/mol by ωB97M-V at 1 mol/L, from three waters round each.", "ωB97M-V": 107.1, "PBE0-D3(BJ)": 100.1, "r²SCAN-D4": 96.5, "LC-ωPBE-D3(BJ)": 93.4, "ωB97M-V in C-PCM": 119.5}, {"member": "H₂O₂, as an oxidant", "note": "Oxidation in several steps. Its record lists a doubt.", "ωB97M-V": 106.3, "PBE0-D3(BJ)": 92.4, "LC-ωPBE-D3(BJ)": 128.8, "ωB97M-V in C-PCM": 117.3}, {"member": "Br₂, as an oxidant", "note": "Oxidation in several steps. Its record lists a doubt.", "LC-ωPBE-D3(BJ)": 11.1, "ωB97M-V in C-PCM": 6.7}]}, {"quantity": "the path's highest free energy above the separate reactants at 25 °C, in kJ/mol", "methods_and_checks": ["Each cluster is a free molecule, whose name gives the bond that breaks after a dash, or as atoms 1 and 2 of its SMILES, and one step's rate isn't a film's etch rate. The functionals' values are def2-TZVPD single points by PySCF 2.15.1, in SMD water unless another continuum is named, on B3LYP-D4's structures, which a learned potential proposed, and with B3LYP-D4's vibrations. Any CCSD(T) is Psi4 1.11's DLPNO, with MP2's correction to the basis limit and ωB97M-V's solvation. The separate reactants are the cluster alone, and the etchant with its waters, each at 1 mol/L but for water, which is pure. Every method's barrier is along the path whose top is the lowest found by ωB97M-V, though it may start from a minimum beside that path, and every method's highest free energy is on that same path, which needn't be the lowest by the other methods. These calculations missed their check against measurements. ωB97M-V's barriers are 13 kJ/mol (17%) off on average for molecules in water, and order 49 of 53 clearly different pairs rightly, but its differences are about as far off as the measured ones are large. Against films' etch rates it's 27 kJ/mol (30%) off for Si, Ge and their compounds, and 44 (54%) too low for metals' oxides. It orders only 24 of 35 clear pairs of films rightly, and wrongly makes nitride faster than silica in dilute HF, and Ge slower than Si in H₂O₂.", "A metal starts with at most four neighbours here, fewer than it has in many solids, and so may react far more easily than its film. Its levels include its uptake of water, which is taken to be fast, so they aren't like for like with a nonmetal's. It can take up only the case's own few waters, which it shares with any second metal, so it may still have too few.", {"for": ["OH⁻", "H₃O⁺ (hydrolysis)"], "about": "Water's own path also runs in such a bath, so a barrier above water's doesn't mean that this etchant slows the step."}, {"for": ["HCl", "HBr"], "about": "The etchant's parts start together, and the cost of bringing them together from a dilute bath is left out."}, {"for": ["H₂O₂, as an oxidant"], "about": "In our oxidations by peroxides, ωB97M-V is on average 14 kJ/mol (about 12% of the barrier) above CCSD(T) at 100 highest saddles whose O–O is over 1.7 Å, by up to 49, but on average level with it at 292 shorter ones. So a barrier with a long O–O is probably too high, and its choice between two mechanisms with unlike O–O lengths is unreliable."}, {"for": ["H₂O₂, as an oxidant", "Br₂, as an oxidant"], "about": "The products' complex is the lowest oxidised form that was found, which may lie further steps beyond the last saddle."}], "members": [{"member": "water", "ωB97M-V": 100.6, "PBE0-D3(BJ)": 84.1, "r²SCAN-D4": 79.2, "LC-ωPBE-D3(BJ)": 84.3, "ωB97M-V in C-PCM": 104.0}, {"member": "OH⁻", "ωB97M-V": 28.2, "PBE0-D3(BJ)": 26.2, "r²SCAN-D4": 21.5, "LC-ωPBE-D3(BJ)": 34.9, "ωB97M-V in C-PCM": 5.4}, {"member": "H₃O⁺ (hydrolysis)", "ωB97M-V": 83.5, "PBE0-D3(BJ)": 68.4, "r²SCAN-D4": 68.6, "LC-ωPBE-D3(BJ)": 68.1, "ωB97M-V in C-PCM": 94.3}, {"member": "HF", "ωB97M-V": 76.8, "PBE0-D3(BJ)": 72.2, "r²SCAN-D4": 68.5, "ωB97M-V in C-PCM": 73.5}, {"member": "H₃PO₄", "ωB97M-V": 62.5, "PBE0-D3(BJ)": 45.2, "r²SCAN-D4": 42.2, "LC-ωPBE-D3(BJ)": 45.0, "ωB97M-V in C-PCM": 64.4}, {"member": "HCl", "ωB97M-V": 49.6, "PBE0-D3(BJ)": 36.5, "r²SCAN-D4": 39.4, "LC-ωPBE-D3(BJ)": 32.7, "ωB97M-V in C-PCM": 48.4}, {"member": "HBr", "ωB97M-V": 59.2, "PBE0-D3(BJ)": 45.4, "r²SCAN-D4": 47.1, "LC-ωPBE-D3(BJ)": 43.5, "ωB97M-V in C-PCM": 60.3}, {"member": "H₂O₂, as an oxidant", "ωB97M-V": 106.3, "PBE0-D3(BJ)": 82.1, "LC-ωPBE-D3(BJ)": 128.8, "ωB97M-V in C-PCM": 104.7}, {"member": "Br₂, as an oxidant", "LC-ωPBE-D3(BJ)": 11.1, "ωB97M-V in C-PCM": 6.7}]}, {"quantity": "the free energy of the whole reaction with the neutral reagent, between separate molecules with no explicit water at 25 °C, in kJ/mol", "methods_and_checks": ["Each cluster is a free molecule, whose name gives the bond that breaks after a dash, or as atoms 1 and 2 of its SMILES, and one step's rate isn't a film's etch rate. The functionals' values are def2-TZVPD single points by PySCF 2.15.1, in SMD water unless another continuum is named, on B3LYP-D4's structures, which a learned potential proposed, and with B3LYP-D4's vibrations. Any CCSD(T) is Psi4 1.11's DLPNO, with MP2's correction to the basis limit and ωB97M-V's solvation. The separate reactants are the cluster alone, and the etchant with its waters, each at 1 mol/L but for water, which is pure.", "Against eight measured equilibria, ωB97M-V's net reactions are 28 kJ/mol (109%) too favourable for the four in which HF replaces a borate's OH, and 6 (47%) off on average for the rest.", {"for": ["HF"], "about": "Against the NBS tables (Wagman et al., J. Phys. Chem. Ref. Data 11, Suppl. 2, 1982), ωB97M-V in SMD hydrates a lone HF 14 kJ/mol (43%) too weakly, and a water 4 kJ/mol (16%) too strongly, which by itself makes the side with HF too high."}], "members": [{"member": "water", "ωB97M-V": -0.1, "PBE0-D3(BJ)": 10.8, "r²SCAN-D4": 0.5, "LC-ωPBE-D3(BJ)": -0.6, "CCSD(T)": 2.2, "ωB97M-V in C-PCM": -0.3}, {"member": "HF", "ωB97M-V": -41.0, "PBE0-D3(BJ)": -29.3, "r²SCAN-D4": -42.1, "LC-ωPBE-D3(BJ)": -42.5, "CCSD(T)": -35.7, "ωB97M-V in C-PCM": -39.2}, {"member": "H₃PO₄", "ωB97M-V": -35.5, "PBE0-D3(BJ)": -28.1, "r²SCAN-D4": -36.8, "LC-ωPBE-D3(BJ)": -38.8, "CCSD(T)": -32.3, "ωB97M-V in C-PCM": -40.6}, {"member": "HCl", "ωB97M-V": -64.1, "r²SCAN-D4": -63.9, "LC-ωPBE-D3(BJ)": -63.8, "CCSD(T)": -60.7, "ωB97M-V in C-PCM": -61.9}, {"member": "HBr", "ωB97M-V": -71.9, "PBE0-D3(BJ)": -66.6, "r²SCAN-D4": -71.7, "LC-ωPBE-D3(BJ)": -71.8, "CCSD(T)": -68.1, "ωB97M-V in C-PCM": -70.1}, {"member": "H₂O₂, as an oxidant", "note": "The form of [OH][Ga]([OH])(<-[OH2])[O][SbH2] that is used has OH(Ga) and OH(Ga)(Sb) in place of the named form's O(Ga)(Sb) and OH₂(Ga), since none was found that is clearly lower by ωB97M-V.", "ωB97M-V": -344.0, "PBE0-D3(BJ)": -326.0, "r²SCAN-D4": -337.3, "LC-ωPBE-D3(BJ)": -346.4, "CCSD(T)": -354.1, "ωB97M-V in C-PCM": -327.0}, {"member": "Br₂, as an oxidant", "ωB97M-V": -259.1, "PBE0-D3(BJ)": -253.4, "r²SCAN-D4": -260.2, "LC-ωPBE-D3(BJ)": -262.5, "CCSD(T)": -254.2, "ωB97M-V in C-PCM": -247.5}]}]}